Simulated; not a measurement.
{"formula": "Rb2CdCl3F", "space_group": "Immm", "property": "effective masses", "method": {"name": "r²SCAN+rVV10 without spin–orbit coupling or phonons, as the bare bands' conductivity masses, averaged over each edge's carriers at 300 K", "program": "The DFT code and BoltzTraP2 26.3.1", "known_error": "In our tests against HSE06 with spin–orbit coupling, r²SCAN's mean masses were 8% off for the electrons of 12 semiconductors and 13% off for the holes of nine, which were mostly too light."}, "notes": ["A carrier's mass is the harmonic mean over directions.", "The distance to the next band is the least at one k-point, among the states within 0.1 eV of the edge.", "Coordinates of k are in the reciprocal axes of the conventional cell.", "The remaining notes are on the crystal's structure and ground state.", "The gap of a halide in r²SCAN+rVV10 is typically 25 to 35% too narrow, by our tests."], "values": {"electron_mass_mₑ": 0.48, "electron_masses_by_direction_mₑ": {"along b": 0.4, "along a": 0.53, "along c": 0.55}, "electron_density_of_states_mass_mₑ": 0.48, "effective_density_of_conduction_states_at_300_K_per_cm3": 8.3e+18, "conduction_bottom_at": "Γ", "distance_to_the_next_conduction_band_eV": 2.11, "hole_mass_mₑ": 1.7, "hole_masses_by_direction_mₑ": {"along b": 0.63, "along a": 8.4, "along c": 35}, "hole_density_of_states_mass_mₑ": 4.2, "effective_density_of_valence_states_at_300_K_per_cm3": 2.1e+20, "valence_top_at": "zone-boundary point k = (0.5, 0.5, 0)", "distance_to_the_next_valence_band_eV": 0.09}, "structure": {"cell": {"a": 4.421, "b": 5.165, "c": 16.505}, "sites": [["Rb", "4i", 0, 0, 0.3564], ["Cd", "2a", 0, 0, 0], ["Cl", "2d", 0.5, 0, 0.5], ["Cl", "4i", 0, 0, 0.1598], ["F", "2b", 0, 0.5, 0.5]], "relaxed_in": "r²SCAN+rVV10", "starting_structure": "a calculated one from the Alexandria database"}, "ground_state": {"method": "r²SCAN+rVV10", "program": "dft", "energy_above_hull_meV_per_atom": 22, "magnetic_order": "none"}, "run_times": {"this_property": ["r²SCAN+rVV10 single point with band energies, 2 runs (7 atoms, 64 k-points): 7 s (bands at 71 k-points) and 8 s (bands at 59 k-points) on 4 vCPUs (AMD EPYC).", "r²SCAN+rVV10 single point with band energies, 4 runs (7 atoms, 64 k-points): from 11 s (bands at 256 k-points) to 18 s (bands at 320 k-points) on 16 vCPUs (Intel Xeon), summing to 57 s.", "BoltzTraP2, band interpolation and Boltzmann transport (7 atoms, 4 bands, 634 irreducible k-points): 20 s on 4 vCPUs (AMD EPYC).", "Together these used 18 vCPU-minutes."]}}